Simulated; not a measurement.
{"formula": "CuSnBi", "space_group": "F-43m", "property": "band gap", "method": {"name": "HSE06, without phonons or spin–orbit coupling, but for the values that name the coupling", "program": "dft", "known_error": "In our tests HSE06 closed several narrow gaps, of up to 0.3 eV, and an optical one of 0.75 eV. A zero can also be false where the real crystal has a lower symmetry."}, "notes": ["The remaining notes are on the crystal's structure and ground state.", "r²SCAN puts grey tin, the reference for Sn, about 0.1 eV per atom too far below white tin, the metal (against the real difference in Mehl et al., arXiv:2010.07168). So a metal's formation energy can be about 0.1 eV too high for each Sn atom, as our fit to measured intermetallics also finds, with a wide scatter. That changes its energy above the hull only where elemental Sn is a competing phase."], "values": {"band_gap_eV": 0.0, "band_gap_with_spin_orbit_eV": 0.0}, "structure": {"cell": {"a": 6.632}, "sites": [["Cu", "4a", 0, 0, 0], ["Sn", "4c", 0.25, 0.25, 0.25], ["Bi", "4d", 0.75, 0.75, 0.75]], "relaxed_in": "r²SCAN", "starting_structure": "a calculated one from the Alexandria database"}, "ground_state": {"method": "r²SCAN", "program": "dft", "energy_above_hull_meV_per_atom": 162, "band_gap_eV": 0.0, "band_gap_with_spin_orbit_eV": 0.0, "magnetic_order": "none"}, "notes_on_the_results": {"notes": ["When HSE06 is made self-consistent with spin–orbit coupling, there is still no gap."]}, "run_times": {"this_property": ["HSE06 single point with band energies (3 atoms, 6×6×6 k-mesh, bands at 11 k-points): 27 s on 16 vCPUs (Intel Xeon).", "r²SCAN+SOC single point with band energies (3 atoms, 7×7×7 k-mesh, with a search for the band edges over many further k-points): 17 s on 4 vCPUs (Intel Xeon).", "HSE06+SOC single point with band energies (3 atoms, 6×6×6 k-mesh, bands at 4 k-points): 90 s on 16 vCPUs (Intel Xeon).", "Together these used 32 vCPU-minutes."]}}